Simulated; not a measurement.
{"material": "amorphous Ta₇₈Y₂₂ oxide", "nominal_atomic_percent": {"O": 69.51, "Ta": 23.78, "Y": 6.71}, "how_its_cells_were_made": "The learned potential PET-MAD-S 1.6 cooled 6 melts of about 98 atoms (starting temperature 4200 to 4400 K) at 93 to 97 K/ps, with its pressure corrected to DFT's, to 45% of their starting temperature, and then to 300 K in a few ps. VASP, in r²SCAN+rVV10 without spin, then relaxed each glass's atoms and volume at 0 K. Springs kept the hot anions from pairing. So fast a quench leaves more disorder than a real glass has, and the composition may really crystallise or unmix.", "cells": 6, "density": {"method": "The volume that VASP's r²SCAN+rVV10 gave after the learned potential's quench.", "known_error": "It was 4% from the measured density (root mean square) in 45 oxide glasses and dense films.", "g_per_cm3": 7.64}, "thermal_conductivity": {"method": "Calculated by the harmonic theory of Allen and Feldman, in r²SCAN+rVV10 without spin, by our plane-wave PAW DFT code. That relaxed each cell's atoms again at its volume, to 0.003 eV/Å, and found its force constants by perturbation theory, at 500 eV and Γ. They were interpolated to 4×4×4 wavevectors, with the long-ranged forces of the Born charges. A mode's diffusivity sums its couplings to the others by the heat flux, and we gave that sum's delta function a Gaussian's standard deviation of 1.1 meV, which is four spacings of the lower half of the modes. The modes have Bose–Einstein statistics, and the structure is frozen at every temperature. Anharmonicity, the long free paths of sound waves, any electrons' heat and a film's interfaces are left out.", "known_error": "It usually reads low, and it failed its check on films. For about 55 bulk oxide glasses at room temperature, it gave a median 0.8 of the measured value, and 0.65 to 1.1 for eight in ten. About a quarter of those were measured as diffusivities, which we multiplied by our own heat capacities. For 19 oxide and nitride films the median was 0.8 too, but that range was 0.5 to 1.6, and it predicted the changes between one laboratory's films no better than assuming none. In–Zn and In–Ga–Zn oxides read 0.45 to 0.75, and no oxide of Hf or Zr could be checked. Other temperatures are nearly unchecked, and the cold values can be much lower still, as Si₃N₄'s was at 100 K.", "numerical_tests": "In tests on three to fourteen oxide cells each, other k-points, a higher cutoff or HSE06 moved the value at 300 K by under 2%. Twice the atoms moved Al₂O₃'s by 2%, and SiO₂'s by −1 ± 8%. VASP's force constants, with our own sum, agreed within 3% in two cells.", "at_300_k_w_per_m_k": 0.773, "its_standard_error_over_the_cells": 0.02, "by_cell_at_300_k_w_per_m_k": {"1": 0.835, "2": 0.809, "3": 0.705, "4": 0.789, "5": 0.735, "6": 0.762}, "thermal_diffusivity_at_300_k_mm2_per_s": 0.327, "by_temperature_w_per_m_k": {"100 K": 0.4, "150 K": 0.542, "200 K": 0.645, "250 K": 0.719, "300 K": 0.773, "400 K": 0.842, "500 K": 0.881, "600 K": 0.905}}, "minimum_thermal_conductivity": {"method": "Cahill and Pohl's formula, for comparison, with the speeds of sound from Voigt's averages of VASP's r²SCAN+rVV10 elastic constants. For those a learned potential proposed how the ions follow a strain.", "known_error": "For about 75 oxides and nitrides, the value at 300 K was a median 1.0 times the measured one, and 0.7 to 1.6 for eight in ten. Such cells' Young's moduli average about a fifth under the measured ones, so the speeds are probably a tenth low.", "longitudinal_and_transverse_speeds_km_per_s": [4.4, 2.33], "at_300_k_w_per_m_k": 0.83, "at_high_temperature_w_per_m_k": 0.91}, "thermodynamics": {"method": "Our harmonic sums over the same r²SCAN+rVV10 modes of our DFT code, at constant volume.", "known_error": "They weren't checked against measurements. They leave out anharmonicity, expansion, the glass transition and the configurational entropy.", "heat_capacity_j_per_g_k": {"100 K": 0.133, "150 K": 0.197, "200 K": 0.245, "250 K": 0.282, "300 K": 0.309, "400 K": 0.346, "500 K": 0.367, "600 K": 0.38}, "vibrational_entropy_at_300_k_j_per_k_and_mole_of_atoms": 20.3, "zero_point_energy_mev_per_atom": 70.2}, "vibrations": {"method": "Our sums over the same harmonic r²SCAN+rVV10 modes and Allen–Feldman diffusivities of our DFT code, with the cells pooled. A participation ratio is 1 where all atoms share a mode's energy equally.", "known_error": "They weren't checked against measurements. In four cells of various glasses, VASP's wavenumbers agreed within about 5 cm⁻¹ (root mean square). So small a cell describes the lowest band poorly, and overstates a localised mode's participation ratio.", "columns": ["per cent of the modes", "their mean diffusivity in mm²/s", "per cent of the conductivity at 300 K", "their mean participation ratio at Γ", "per cent of the infrared intensity at Γ, by the Born charges of every cell"], "by_wavenumber_per_cm": {"0 to 100": [10.4, 0.531, 22.5, 0.25, 0.8], "100 to 200": [18.4, 0.358, 26.0, 0.33, 5.3], "200 to 300": [16.6, 0.293, 17.8, 0.39, 15.2], "300 to 400": [14.0, 0.304, 13.9, 0.35, 18.4], "400 to 500": [11.9, 0.239, 8.1, 0.28, 12.8], "500 to 600": [8.3, 0.205, 4.0, 0.2, 15.7], "600 to 700": [8.3, 0.259, 4.2, 0.21, 18.8], "700 to 800": [4.5, 0.271, 1.9, 0.19, 7.5], "800 to 900": [4.4, 0.228, 1.2, 0.18, 3.3], "900 to 1000": [2.9, 0.117, 0.3, 0.1, 2.1], "1000 to 1100": [0.2, 0.034, 0.0, 0.05, 0.1]}}, "dielectric_response": {"method": "Perturbation theory in r²SCAN+rVV10 by our DFT code, on a shifted 2×2×2 mesh, with the ions' part from the harmonic modes at Γ. One soft mode can dominate that part in a cell, so these are medians over every cell.", "known_error": "These weren't themselves checked against measurements. In 356 oxide cells both constants were a median 2% above those of a method in VASP, whose static constant erred by about 25% against measured oxides. That one was 1.6 to 1.8 times too high for five of nine films with much La or Zr, and only 0.4 to 0.6 of the four highest measured constants, those of Nb₂O₅, SrTa₂O₆, LaLuO₃ and a bismuth borate.", "electronic_dielectric_constant": 4.38, "static_dielectric_constant": 20.5, "mean_born_charges_e": {"O": -2.47, "Ta": 6.03, "Y": 4.14}}, "run_times": ["r²SCAN+rVV10 relaxation, perturbation theory with a field and Allen–Feldman sums in our DFT code, 6 runs (98 to 99 atoms): 460 to 626 s each on 16 vCPUs (AMD EPYC)."]}